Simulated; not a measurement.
{"formula": "MnCoAlB2", "space_group": "Amm2", "property": "altermagnetism and spin splitting", "method": {"name": "r²SCAN", "program": "dft", "known_error": "Its classing of a given order agreed with a second analysis for all 137 antiferromagnets in our tests, so it is as sure as the calculated order and structure."}, "notes": ["The remaining notes are on the crystal's structure and ground state.", "r²SCAN puts the magnetic metals Cr, Fe and Co too low in energy beside many of their compounds, so one that has been made can seem unstable, most of all where that element is among its competing phases.", "r²SCAN can give a metal moments that are too large, or that the real one lacks, and can choose the wrong order."], "structure": {"cell": {"a": 2.864, "b": 2.946, "c": 10.886}, "sites": [["Mn", "2a", 0, 0, 0], ["Co", "2a", 0, 0, 0.2933], ["Al", "2b", 0.5, 0, 0.6491], ["B", "2b", 0.5, 0, 0.4398], ["B", "2b", 0.5, 0, 0.8539]], "relaxed_in": "r²SCAN", "starting_structure": "a calculated one from the Open Quantum Materials Database"}, "values": {"is_altermagnet": false, "largest_spin_moment_within_a_sphere_μB": 2.05}, "ground_state": {"method": "r²SCAN", "program": "dft", "energy_above_hull_meV_per_atom": 88, "magnetic_order": "antiferromagnetic"}, "notes_on_the_results": {"notes": ["In the calculated order, spins are parallel out to 2.69 Å, and opposed in all of the Co–Co pairs at 2.86 Å and in all of the Mn–Mn pairs at 2.86 Å. The real crystal's pattern can be another.", "It isn't an altermagnet, since a translation takes one spin's atoms to the other's, which makes the two spins' bands the same at every k-point. None of the orders that were searched is one."]}}